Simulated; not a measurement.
{"property": "capture of carriers at a defect's level", "host": "α-Al₂O₃", "formula": "Al2O3", "space_group": "R-3c", "defect": "Ca on a site of Al next to N on a site of O", "symbol": "Ca_Al–N_O", "level": "(-1/-2)", "series": ["Capture at the levels of Ca_Al–N_O in α-Al₂O₃", "Capture at the (-1/-2) level of Ca_Al in α-Al₂O₃, alone and with a neighbouring defect", "Capture at the (-1/-2) level of N_O in α-Al₂O₃, alone and with a neighbouring defect"], "method": "Every value is calculated by DFT, and not measured, in our plane-wave PAW DFT code. Each is under its method's name: the screened hybrid HSE06; DD-r²SCAN, which is r²SCAN with a share of 1/ε∞ = 0.322 of unscreened exact exchange; the middle-range hybrid HISS; or plain r²SCAN, whose gap is too narrow. The cell has 190 sites, on r²SCAN's lattice, with one mean-value k-point and smooth cutoffs centred on 510 eV (HSE06 and HISS) and 540 eV (DD-r²SCAN and r²SCAN). Each charge's start came from a search of many sites, shapes and spins in r²SCAN and HSE06, on an earlier build. HSE06 relaxed those starts. To find two states that a downhill path joins, one charge's structure is then given the other charge and relaxed. Each method relaxed both states at those spins, and followed each along the line through the minima, with closed shells kept unpolarised. Lower electronic states were searched for at both minima's structures, and not at the other points. The points take a looser SCF tolerance than the default, which moved a test's energy by under 0.2 meV. Where the carrier leaves its orbital on the defect, the difference of the two curves is extended as a straight line. Levels have Kumagai and Oba's correction (Phys. Rev. B 89, 195205), and count from that method's own band edges. The ions beyond the cell are added, as a second vibration that a point charge displaces, to the relaxation energies, Huang–Rhys factors, light, barriers and cross-sections. Cross-sections follow Alkauskas, Yan and Van de Walle (Phys. Rev. B 90, 075202), on each method's anharmonic curves. All take HSE06's electron–phonon coupling with the bands within 26 meV of the edge, uncorrected for the cell's charge, and a point charge's Sommerfeld factor at HSE06's harmonic mean mass. That analysis is by our own code. There is no spin–orbit coupling, dispersion term, vibrational entropy or narrowing of the gap by vibrations.", "lab_check": {"result": "This kind missed most of the marks that were set before it was compared with measurements. Only its levels passed. The figures are HSE06's, mostly for Si, Ge and GaN, and no gate oxide or silicon nitride was checked.", "levels": "Passed in HSE06 and DD-r²SCAN, and missed in the other two. 55 of 57 were found, and missed by 0.13 eV on average (10% of the gap), and by up to 0.67. DD-r²SCAN's missed by 0.13, HISS's by 0.18 and r²SCAN's by 0.28. Differences within a host missed by 0.14 eV, which is 90% of their mean size, though those over 0.2 eV had the right sign in 93% of pairs. The only three in oxides (Ga₂O₃ and ZnO) were all about 0.4 eV too shallow (34 to 71% of their depth). HSE06's gaps of GaN and AlN are 8% too narrow, and the other hybrids' 5 to 16% too wide. Oxides' gaps may be further off.", "relaxation_energies": "Missed. 20 were too large by 0.17 eV on average (53% of the measured mean), as an offset and not a factor, and the other hybrids' were larger still. In GaN about 0.07 eV of that comes from how the measured ones are defined. Changes within a host were good to 28%, and those over 0.1 eV had the right sign in 96% of pairs. Ten phonon energies were 37% too low, largely as they leave out the ions beyond the cell.", "light": "Missed. All 16 energies were too low, by 0.45 eV on average (17%; DD-r²SCAN's missed by 12% and HISS's by 11%) and by up to 1.3 in ZnO, though changes over 0.2 eV within a host all had the right sign. Ten widths in GaN were within 11% on average, but their order was unreliable.", "cross_sections": "Missed badly. 30 of 44 got a value. The 16 that release under three times their relaxation energy were off by a median factor of 10, and by up to 10⁵. The other 14 were off by a median factor of about 6,000, and by up to 10¹⁰ or more, nearly all too low, as were all 7 at attractive centres.", "barriers": "Missed. The cross-sections' own had a value for only 11, which missed by 0.02 eV on average, or as much as their size. Of the 16 classical barriers on the curves, 8 were under 0.1 eV, and the rest were 0.12 to 2.3 eV. So a high barrier or a small cross-section here doesn't show that the real capture is slow."}, "known_error": "A random sample, of 69 levels of 25 defects, was repeated in HSE06 in a cell about twice as large, at one k-point. In gaps over 2 eV the levels moved by 0.3% of the gap on average, the relaxation energies by 1.5% of their mean and the barriers by 5% of theirs. In narrower gaps those were 1.3%, 7% and 27%, the last mostly in a few cases. Cross-sections typically moved under twofold, but at worst by over 10⁵ (in Ge). By the later, fuller set of those repeats, about one in nine distances between the minima, and one in seven Huang–Rhys factors, moved by 10% or more. Searching 26 crossings in all coordinates changed their barriers by about 20% of their mean, and lowered 5 by over 0.1 eV. In a small cell, VASP's HSE06 repeated 172 sums of the two relaxation energies to 0.3% of their mean in the wider gaps, and to 0.5% in the narrower. In one more it ended in another electronic state, and was 55% higher. A barrier that rests on an extended curve is rough. Searching 61 defects again, with three times the random moves, found a lower state at 7 of their 183 stable charges (4%).", "definitions": "Q is the mass-weighted distance along the straight line from the higher charge's minimum (x = 0) to the lower's (x = 1). A charge's relaxation energy is its energy at the other's structure above its own minimum. Its phonon energy is from the cell's curvature along Q about that minimum, and its Huang–Rhys factor counts the phonons in its relaxation. A barrier on the curves is the least classical energy at which the two states meet, with the carrier at its band's edge. Tunnelling or a crossing off the line can make a real activation energy far lower, and a repulsive centre's field adds to it. Marcus's is (released − λ)²/4λ, for the mean relaxation energy λ, where the two are within twofold. A capture is inverted if it releases more than the final charge's relaxation energy. Light's energies are vertical ones, between the level and that band's edge. They're given where they lie in the gap and both charges keep the carrier on the defect, and don't show that it glows. A width is at half height, for a Gaussian. It takes one vibration along the line for all those in the cell, and so is narrower than they would give wherever soft and stiff ones both take part. A cross-section is for direct capture by many phonons alone, into one final structure, and is the coefficient over √(3kT/m), with the density-of-states mass. It leaves out capture through excited or hydrogen-like states, other vibrations, Auger capture and light, so a real one can be far larger. The carrier is taken to be in its band, though many oxides trap holes by themselves. A host's atom between the sites, with an empty site beside it, has sometimes just swung aside by about 1 Å, with its bonds whole. A small v is a vacancy.", "notes_with_values_in_HSE06_unless_they_name_another_method": ["Some of these results are doubtful; see the notes after them."], "band_gap_eV": {"HSE06": 8.11, "DD-r²SCAN": 10.15, "HISS": 9.45, "r²SCAN": 7.15}, "level_above_valence_band_eV": {"HSE06": 4.14, "DD-r²SCAN": 5.36, "HISS": 4.86, "r²SCAN": 3.41}, "distance_between_the_minima_u½Å": {"HSE06": 1.25, "DD-r²SCAN": 1.29, "HISS": 1.29, "r²SCAN": 1.23}, "longest_move_of_an_atom_Å": {"HSE06": 0.13, "DD-r²SCAN": 0.14, "HISS": 0.14, "r²SCAN": 0.13}, "part_of_each_relaxation_energy_from_ions_beyond_the_cell_eV": 0.39, "states": [{"charge": -1, "net_spin_μB": 1, "structure_in_HSE06": "One N lies on a 4-fold site of O, with 3 Al at 1.86 to 1.96 Å and 1 Ca at 2.31 Å. One Ca lies on a 6-fold site of Al, with 5 O at 2.07 to 2.29 Å and 1 N at 2.31 Å. Those two atoms are 2.31 Å apart.", "relaxation_energy_eV": {"HSE06": 1.33, "DD-r²SCAN": 1.41, "HISS": 1.41, "r²SCAN": 1.27}, "phonon_energy_meV": {"HSE06": 70, "DD-r²SCAN": 71, "HISS": 71, "r²SCAN": 70}, "Huang_Rhys_factor": {"HSE06": 17.0, "DD-r²SCAN": 18.0, "HISS": 18.0, "r²SCAN": 16.0}}, {"charge": -2, "net_spin_μB": 0, "structure_in_HSE06": "One N lies on a 4-fold site of O, with 3 Al at 1.78 to 1.86 Å and 1 Ca at 2.23 Å. One Ca lies on a 6-fold site of Al, with 5 O at 2.08 to 2.30 Å and 1 N at 2.23 Å. Those two atoms are 2.23 Å apart.", "relaxation_energy_eV": {"HSE06": 1.33, "DD-r²SCAN": 1.4, "HISS": 1.41, "r²SCAN": 1.3}, "phonon_energy_meV": {"HSE06": 72, "DD-r²SCAN": 73, "HISS": 73, "r²SCAN": 72}, "Huang_Rhys_factor": {"HSE06": 17.0, "DD-r²SCAN": 18.0, "HISS": 18.0, "r²SCAN": 16.0}}], "electron_capture": {"reaction": "Ca_Al–N_O(-1) + e⁻ → Ca_Al–N_O(-2)", "centre": "repulsive", "energy_released_eV": {"HSE06": 3.97, "DD-r²SCAN": 4.79, "HISS": 4.58, "r²SCAN": 3.74}, "Marcus's_barrier_eV": {"HSE06": 1.31, "DD-r²SCAN": 2.04, "HISS": 1.78, "r²SCAN": 1.18}, "emitted_light_eV": {"HSE06": 2.64, "DD-r²SCAN": 3.39, "HISS": 3.18, "r²SCAN": 2.44}, "its_width_at_0_K_eV": {"HSE06": 0.77, "DD-r²SCAN": 0.79, "HISS": 0.79, "r²SCAN": 0.77}, "absorbed_light_that_frees_the_carrier_eV": {"HSE06": 5.3, "DD-r²SCAN": 6.2, "HISS": 6.0, "r²SCAN": 5.01}, "direct_multiphonon_cross_section_at_300_K_cm²": {"HSE06": "under 1e-24", "DD-r²SCAN": "under 1e-24", "HISS": "under 1e-24", "r²SCAN": "under 1e-24"}, "in_HSE06": {"coupling_eV_per_u½Å": 0.0092, "coupling_taken_at": "Ca_Al–N_O(-2)", "Sommerfeld_factor_at_300_K": 0.011}}, "hole_capture": {"reaction": "Ca_Al–N_O(-2) + h⁺ → Ca_Al–N_O(-1)", "centre": "attractive", "energy_released_eV": {"HSE06": 4.14, "DD-r²SCAN": 5.36, "HISS": 4.86, "r²SCAN": 3.41}, "barrier_rests_on_an_extended_curve_in": "DD-r²SCAN and HISS", "barrier_on_the_curves_eV": {"DD-r²SCAN": "over 2.5"}, "Marcus's_barrier_eV": {"HSE06": 1.48, "DD-r²SCAN": "over 2.5", "HISS": 2.11, "r²SCAN": 0.88}, "emitted_light_eV": {"HSE06": 2.81, "DD-r²SCAN": 3.95, "HISS": 3.45, "r²SCAN": 2.14}, "its_width_at_0_K_eV": {"HSE06": 0.77, "DD-r²SCAN": 0.8, "HISS": 0.8, "r²SCAN": 0.75}, "absorbed_light_that_frees_the_carrier_eV": {"HSE06": 5.47, "DD-r²SCAN": 6.76, "HISS": 6.27, "r²SCAN": 4.71}, "doubts_on_the_cross_section": "In HSE06 the capture releases over three times its relaxation energy, where one vibration gives far too little, and other routes usually take over. With the coupling at Ca_Al–N_O(-2) instead, HSE06 gives 1.8e-24 cm². An attractive centre often captures much faster through its hydrogen-like states.", "direct_multiphonon_cross_section_at_300_K_cm²": {"HSE06": 4e-23, "DD-r²SCAN": "under 1e-24", "HISS": "under 1e-24", "r²SCAN": 5.9e-20}, "in_HSE06": {"coupling_eV_per_u½Å": 0.03, "coupling_taken_at": "Ca_Al–N_O(-1)", "Sommerfeld_factor_at_300_K": 31.0, "coefficient_at_300_K_cm³_per_s": 3.2e-16, "cross_section_cm²": {"150 K": 3.4e-23, "450 K": 1.4e-22}, "its_activation_energy_near_300_K_eV": 0.05}}, "agreement_between_methods": {"the_level_lies": {"in the gap's upper half": "HSE06, DD-r²SCAN and HISS", "in the gap's lower half": "r²SCAN"}, "the_lower_barrier_on_the_curves_is": {"the electron's": "HSE06, DD-r²SCAN and HISS", "the hole's": "r²SCAN"}, "the_electron's_capture_is": {"inverted": "HSE06, DD-r²SCAN, HISS and r²SCAN"}, "the_hole's_capture_is": {"inverted": "HSE06, DD-r²SCAN, HISS and r²SCAN"}, "range_of_λ_among_the_hybrids_as_percent_of_its_mean": 6}, "atoms_in_HSE06": {"orbital_that_takes_the_carrier": "By Löwdin's projections at x = 0.5 and one k-point, which can make like atoms differ, it has 78% on N1 (mostly p), and 0% on the half of the atoms that is furthest from the defect.", "bonds_and_near_distances_that_change_most_Å_from_-1_to_-2": ["Al2–O7 1.963 → 2.097", "Al2–N1 1.899 → 1.792", "Al3–N1 1.960 → 1.855", "Al1–O6 1.924 → 2.023", "N1–Ca1 2.315 → 2.232", "Al1–N1 1.861 → 1.780"], "columns": "atom | place at x = 0, in Å from the defect's middle | move to x = 1, in Å | moments at x = 0 and 1, in μB | Bader charges likewise", "nearest_atoms": ["N1 | 0.38 -0.69 0.84 | -0.01 0.06 -0.04 | 0.72 0.00 | -1.67 -2.35", "Ca1 | -0.38 0.69 -0.84 | 0.03 -0.01 0.00 | 0.05 0.00 | 1.52 1.51", "Al1 | 2.09 -0.68 1.58 | -0.09 0.01 -0.06 | 0.03 0.00 | 2.57 2.56", "Al2 | -0.38 -2.12 -0.16 | 0.04 0.09 0.09 | 0.03 0.00 | 2.57 2.56", "Al3 | -0.34 0.73 1.99 | 0.03 -0.06 -0.05 | 0.02 0.00 | 2.58 2.57", "O2 | -1.22 -1.07 -1.53 | -0.01 0.00 0.01 | 0.00 0.00 | -1.68 -1.68", "O6 | 3.51 -0.67 2.88 | -0.01 -0.01 -0.01 | 0.00 0.00 | -1.73 -1.73", "O7 | -1.08 -3.43 -1.44 | 0.01 0.00 0.00 | 0.00 0.00 | -1.72 -1.72"]}, "curves_in_HSE06": {"columns": "x | Q in u½Å | the cell's energy in eV above its own minimum, of Ca_Al–N_O(-1) | of Ca_Al–N_O(-2). Brackets mark a point that the curve leaves out, as one charge's electrons are changing their state there or before it, and a dash one that wasn't obtained.", "points": ["-1.68 | -2.10 | 2.604 | 6.473", "-1.23 | -1.54 | 1.401 | 4.537", "-0.81 | -1.01 | 0.600 | 2.998", "-0.39 | -0.48 | 0.139 | 1.790", "0.00 | 0.00 | 0.000 | 0.940", "0.25 | 0.31 | 0.057 | 0.533", "0.50 | 0.62 | 0.231 | 0.239", "0.75 | 0.94 | 0.522 | 0.060", "1.00 | 1.25 | 0.931 | 0.000", "1.38 | 1.73 | 1.784 | 0.144", "1.78 | 2.22 | 2.949 | 0.606", "2.17 | 2.72 | 4.369 | 1.407", "2.58 | 3.23 | (5.977) | 2.608"]}, "host_crystal": {"primitive_cell_Å": ["-4.7596 0.0000 0.0000", "2.3798 -4.1219 0.0000", "-2.3798 1.3740 4.3321"], "supercell_matrix": [[-2, -3, -1], [0, 2, -1], [3, 0, -1]], "nearest_image_Å": 12.7, "means_over_directions_in_r²SCAN": {"optical_permittivity": 3.1, "static_permittivity": 10.1, "mean_longitudinal_optical_phonon_meV": 108}, "masses_of_one_band_and_valley_in_HSE06": {"electron": {"density_of_states": 0.38, "harmonic_mean": 0.38}, "hole": {"density_of_states": 2.1, "harmonic_mean": 0.9}}}, "notes_on_the_results": {"notes_with_values_in_HSE06_unless_they_name_another_method": ["In the search for starts this pair at -2 lay above its separated parts at every Fermi level, so there it isn't bound, and would last only while they can't move."]}, "run_times": ["HSE06 relaxation and search for lower electronic states in our DFT code, 3 runs (190 atoms): 18 to 20 s each on one H100.", "HSE06 in our DFT code: both charges' relaxations, the points of both curves, and the searches for lower electronic states (190 atoms): 145 s on one H100.", "HSE06 relaxation of the perfect supercell, and band edges in the primitive cell, in our DFT code (190 atoms): 22 s on one H200.", "HSE06 electron–phonon couplings with the band edges in our DFT code (190 atoms): 113 s on one H100.", "DD-r²SCAN in our DFT code: both charges' relaxations, the points of both curves, and the searches for lower electronic states (190 atoms): 251 s on one H100.", "DD-r²SCAN relaxation of the perfect supercell, and band edges in the primitive cell, in our DFT code (190 atoms): 14 s on one H200.", "HISS in our DFT code: both charges' relaxations, the points of both curves, and the searches for lower electronic states (190 atoms): 328 s on one H100.", "HISS relaxation of the perfect supercell, and band edges in the primitive cell, in our DFT code (190 atoms): 28 s on one H200.", "r²SCAN in our DFT code: both charges' relaxations, the points of both curves, and the searches for lower electronic states (190 atoms): 710 s on 32 vCPUs (Intel Xeon 6975P-C).", "r²SCAN relaxation of the perfect supercell, and band edges in the primitive cell, in our DFT code (190 atoms): 12 s on 32 vCPUs (AMD EPYC)."]}